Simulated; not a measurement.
{"material": "amorphous SiO₂/largely crystalline HfO₂ with an oxide layer of 75% B and 25% La", "family": "dipole layers between amorphous silica and largely crystalline hafnia", "design": {"dopant": "B", "codopant": "La", "share": 25}, "added_cations_1e14_per_cm2": {"B": 5.44, "La": 1.81}, "method": "Learned potentials made this structure. NEP89 quenched the two films, and PET-MAD relaxed them, and then, with every mass set to 25 u, melted the middle of the stack at 5000 K, held it at 3200 K for 4.5 ps, cooled it to 1400 K in 9 ps and then to 100 K, and relaxed it. r²SCAN at 500 eV (PAW, Γ point, dipole correction) then relaxed it for up to 12 steps, towards 0.12 eV/Å. Atoms tagged 0 stayed where the potentials put them, and those tagged 2 moved as one body. The undoped stacks' and crystalline oxides' values were calculated beforehand in the DFT code, with the same PAW files. A threshold shift is the vacuum step of a blank, which is the same stack with a layer of HfO₂, less this stack's.", "check_against_measurements": "This method missed its check: for six elements, differences between mean shifts were 0.32 V off, where 0.25 was allowed and predicting no change gives 0.44. That supports a large change's direction, and not its size. The other quantities are unchecked.", "limits": "There is no silicon channel, gate metal or fixed charge, and the layer was put at the interface by hand. The potentials have no explicit long-range electrostatics. PET-MAD's energies favour large dipoles more than r²SCAN's do, so it probably exaggerates differences between layers. The slab's free faces can set its gap. The melt's height is fixed by an assumed volume for each oxide, which the added thickness mostly repeats.", "note": "This is one small glass. Its step scatters from glass to glass by 0.6 to 1.2 V, depending on the layer, so only the mean of many is a prediction. A state's shares are as the DFT code divides it among the atoms, and another division would give other shares.", "zero_of_the_shifts": "The blank only adds HfO₂ to HfO₂, which should shift nothing, yet its vacuum step lies 0.26 ± 0.05 V from that of the stack with no layer, for an unknown cause. So the zero of these shifts is unsure by about that much, and those from the blank were mostly more negative than the measured ones.", "threshold_shift_of_all_cells_V": {"mean": -0.348, "standard_error": 0.078, "cells": 126, "mean_from_the_stack_with_no_layer": -0.085}, "r2SCAN": {"vacuum_step_hafnia_less_silica_eV": -0.49, "slab_gap_eV": 4.135, "highest_filled_state_shares": {"Si": 0.0, "O": 0.95, "Hf": 0.05, "B": 0.0, "La": 0.0}, "lowest_empty_state_shares": {"Si": 0.0, "O": 0.06, "Hf": 0.01, "B": 0.01, "La": 0.91}, "threshold_shift_V": -1.531, "largest_force_left_eV_per_angstrom": 0.115, "dopants": {"B": {"effective_coordination_number": 2.95, "oxygen_bond_angstrom": 1.37, "share_of_its_oxygens_on_Si": 0.33, "share_of_its_oxygens_on_Hf": 0.4}, "La": {"effective_coordination_number": 5.01, "oxygen_bond_angstrom": 2.415, "share_of_its_oxygens_on_Si": 0.2, "share_of_its_oxygens_on_Hf": 0.6}}, "Si_O_Si_bridges": 42, "oxygens_on_one_Si": 12, "O_O_bonds": 0}, "structure_from_the_learned_potentials": {"cell_angstrom": [10.5, 10.5, 29.0], "elements": "Si O O Si O O Si O O O O O O O O O O O Si Si O Si O O O O Si Si O O Si O O Si Si O Si O Si Si O O O O Si Si O O O O O O O Si Si O O O Si Si Si O O Si O O O Si O O O Si O Hf Hf O Hf O O O Hf O O Hf O O O O O O Hf Hf Hf O O O O Hf O Hf Hf O O Hf Hf O O Hf O Hf Hf O Hf O Hf O Hf O O O O O Hf O O Hf O O O Hf O O O O O O O O O O O Hf O Hf B O B O O O O B O O La B La O O O O B O B", "tags": "11011001011100100110111101100100010001010000011110010010001101101000101011122212211221222112121122221112122112222112111122112212112121122122111211111111111111111111", "positions_angstrom": [[7.051, 9.747, 14.962], [3.686, 6.916, 9.738], [6.627, 9.704, 5.502], [9.676, 2.182, 12.079], [3.552, 10.149, 15.284], [6.718, 4.893, 7.696], [4.509, 2.993, 8.409], [5.9, 2.879, 9.188], [7.6, 8.615, 7.793], [8.171, 9.646, 16.05], [6.874, 5.035, 13.062], [8.286, 6.639, 9.286], [5.556, 5.339, 5.358], [1.045, 4.351, 6.019], [4.099, 9.653, 9.925], [8.348, 3.036, 8.359], [1.243, 9.675, 5.632], [7.322, 4.487, 10.431], [9.542, 6.143, 10.187], [0.204, 8.68, 6.409], [4.241, 8.12, 11.9], [7.326, 0.38, 12.831], [6.75, 0.866, 14.524], [0.239, 7.177, 9.947], [4.457, 6.346, 7.478], [8.814, 0.883, 12.504], [4.622, 8.139, 10.293], [7.862, 9.688, 6.578], [9.864, 2.401, 6.322], [10.014, 4.728, 9.64], [4.021, 10.445, 8.518], [7.293, 3.114, 5.91], [2.915, 6.08, 5.385], [0.44, 3.443, 9.864], [3.371, 5.82, 8.541], [4.822, 3.277, 6.829], [7.117, 3.914, 8.939], [6.115, 0.641, 11.893], [1.555, 5.878, 6.275], [7.945, 4.73, 11.906], [3.652, 4.265, 8.958], [3.831, 10.454, 5.398], [1.917, 5.953, 7.856], [3.85, 1.557, 8.608], [6.113, 4.17, 6.357], [1.947, 2.973, 12.388], [6.212, 8.089, 10.009], [7.658, 6.49, 16.247], [8.873, 9.053, 9.961], [1.891, 1.73, 6.251], [5.171, 9.845, 7.536], [1.522, 3.84, 11.044], [8.015, 0.734, 7.067], [0.844, 2.901, 6.755], [8.451, 5.115, 16.567], [9.223, 9.119, 5.9], [2.683, 10.059, 7.683], [0.941, 3.118, 8.369], [10.467, 8.744, 9.621], [7.681, 8.133, 9.298], [2.395, 0.167, 6.196], [2.686, 6.567, 12.873], [9.004, 5.958, 11.719], [8.362, 2.306, 6.888], [0.853, 9.531, 10.741], [4.749, 7.971, 5.479], [0.517, 7.113, 6.017], [4.431, 6.442, 5.864], [9.737, 4.794, 15.642], [0.293, 8.938, 8.016], [10.078, 2.207, 10.502], [5.069, 9.499, 5.937], [1.154, 4.162, 17.806], [5.885, 2.165, 19.338], [8.722, 0.271, 17.655], [3.695, 9.097, 21.822], [4.812, 7.349, 22.111], [6.177, 0.346, 23.584], [10.279, 7.318, 19.925], [3.693, 5.602, 21.823], [4.81, 0.348, 22.108], [10.405, 9.492, 17.586], [4.878, 2.73, 17.528], [7.476, 9.091, 23.212], [3.695, 2.1, 21.821], [9.01, 5.326, 18.109], [8.945, 5.595, 21.823], [6.221, 2.092, 21.625], [8.62, 0.342, 23.634], [7.271, 3.568, 19.518], [5.736, 6.827, 16.285], [2.227, 9.096, 23.216], [0.684, 5.636, 19.143], [3.371, 3.849, 23.635], [4.492, 2.807, 14.712], [2.313, 8.787, 18.544], [8.62, 3.84, 23.633], [4.81, 3.85, 22.109], [8.625, 7.343, 23.64], [7.472, 2.091, 23.21], [3.374, 3.91, 18.266], [7.475, 9.352, 13.44], [4.632, 5.704, 17.491], [2.224, 2.098, 23.211], [0.595, 9.104, 19.43], [0.928, 3.848, 23.585], [8.947, 9.091, 21.822], [1.113, 5.19, 15.962], [5.309, 6.065, 14.506], [10.064, 7.343, 22.114], [10.06, 3.843, 22.11], [0.976, 9.086, 21.632], [7.475, 5.592, 23.212], [9.906, 1.838, 17.727], [6.373, 8.894, 19.545], [3.376, 7.35, 23.642], [0.533, 2.295, 19.255], [5.658, 8.917, 15.284], [7.344, 7.125, 19.617], [6.93, 1.318, 17.456], [6.223, 9.089, 21.628], [6.183, 7.343, 23.585], [3.726, 7.328, 18.474], [2.67, 5.708, 19.248], [6.178, 3.846, 23.583], [2.224, 5.598, 23.215], [5.31, 0.292, 19.914], [0.971, 2.092, 21.627], [4.593, 3.632, 19.907], [6.111, 2.473, 16.011], [6.222, 5.593, 21.627], [4.718, 7.575, 20.08], [0.973, 5.592, 21.629], [10.148, 4.04, 20.021], [8.026, 9.931, 19.23], [3.371, 0.349, 23.634], [8.944, 2.09, 21.819], [1.839, 9.825, 12.929], [0.933, 7.342, 23.59], [0.929, 0.348, 23.584], [0.002, 0.427, 19.97], [7.963, 5.334, 19.87], [1.073, 6.688, 17.256], [10.061, 0.342, 22.11], [1.485, 7.085, 13.296], [7.334, 3.944, 16.268], [4.263, 9.086, 15.615], [0.55, 2.28, 12.922], [3.081, 1.963, 11.957], [1.152, 6.796, 14.595], [2.917, 4.112, 15.983], [1.137, 9.107, 12.049], [8.72, 3.428, 12.438], [5.526, 8.278, 17.803], [1.412, 8.793, 16.024], [3.882, 6.835, 12.35], [3.972, 0.22, 12.845], [3.694, 7.934, 16.14], [0.699, 7.848, 12.492], [2.417, 2.261, 18.877], [2.444, 3.802, 13.742], [5.679, 5.654, 13.28], [4.842, 5.867, 12.209], [3.351, 3.542, 14.795]]}, "structure_after_r2SCAN": {"cell_angstrom": [10.5, 10.5, 29.0], "elements": "Si O O Si O O Si O O O O O O O O O O O Si Si O Si O O O O Si Si O O Si O O Si Si O Si O Si Si O O O O Si Si O O O O O O O Si Si O O O Si Si Si O O Si O O O Si O O O Si O Hf Hf O Hf O O O Hf O O Hf O O O O O O Hf Hf Hf O O O O Hf O Hf Hf O O Hf Hf O O Hf O Hf Hf O Hf O Hf O Hf O O O O O Hf O O Hf O O O Hf O O O O O O O O O O O Hf O Hf B O B O O O O B O O La B La O O O O B O B", "tags": "11011001011100100110111101100100010001010000011110010010001101101000101011122212211221222112121122221112122112222112111122112212112121122122111211111111111111111111", "positions_angstrom": [[7.159, 9.384, 14.621], [3.684, 6.922, 9.72], [6.627, 9.704, 5.502], [9.697, 2.056, 11.984], [3.766, 9.842, 15.124], [6.718, 4.893, 7.696], [4.509, 2.993, 8.409], [5.896, 2.889, 9.194], [7.6, 8.615, 7.793], [8.296, 9.334, 15.692], [6.906, 4.866, 13.001], [8.28, 6.645, 9.311], [5.556, 5.339, 5.358], [1.045, 4.351, 6.019], [4.077, 9.631, 9.914], [8.348, 3.036, 8.359], [1.243, 9.675, 5.632], [7.38, 4.462, 10.416], [9.545, 6.13, 10.188], [0.204, 8.68, 6.409], [4.313, 8.018, 11.885], [7.382, 0.111, 12.547], [6.765, 0.504, 14.224], [0.229, 7.175, 9.934], [4.457, 6.346, 7.478], [8.838, 0.745, 12.345], [4.635, 8.136, 10.279], [7.862, 9.688, 6.578], [9.864, 2.401, 6.322], [10.014, 4.728, 9.607], [4.021, 10.445, 8.518], [7.293, 3.114, 5.91], [2.915, 6.08, 5.385], [0.406, 3.424, 9.838], [3.371, 5.82, 8.541], [4.822, 3.277, 6.829], [7.117, 3.914, 8.939], [6.168, 0.378, 11.615], [1.555, 5.878, 6.275], [8.023, 4.641, 11.886], [3.652, 4.265, 8.958], [3.831, 10.454, 5.398], [1.917, 5.953, 7.856], [3.85, 1.557, 8.608], [6.113, 4.17, 6.357], [1.962, 2.823, 12.256], [6.215, 8.095, 9.977], [7.804, 6.133, 15.836], [8.882, 9.063, 9.962], [1.891, 1.73, 6.251], [5.171, 9.845, 7.536], [1.486, 3.787, 11.016], [8.015, 0.734, 7.067], [0.844, 2.901, 6.755], [8.607, 4.772, 16.209], [9.223, 9.119, 5.9], [2.683, 10.059, 7.683], [0.941, 3.118, 8.369], [10.476, 8.745, 9.62], [7.689, 8.142, 9.301], [2.395, 0.167, 6.196], [2.719, 6.333, 12.509], [9.059, 5.892, 11.728], [8.362, 2.306, 6.888], [0.888, 9.524, 10.722], [4.749, 7.971, 5.479], [0.517, 7.113, 6.017], [4.431, 6.442, 5.864], [9.904, 4.451, 15.297], [0.293, 8.938, 8.016], [10.06, 2.152, 10.404], [5.069, 9.499, 5.937], [1.269, 3.803, 17.478], [6.048, 1.813, 19.025], [8.874, -0.082, 17.319], [3.839, 8.741, 21.484], [4.956, 6.993, 21.773], [6.322, -0.01, 23.246], [10.404, 6.956, 19.586], [3.838, 5.247, 21.485], [4.954, -0.008, 21.77], [10.516, 9.114, 17.258], [5.037, 2.401, 17.229], [7.62, 8.736, 22.874], [3.839, 1.744, 21.483], [9.135, 4.997, 17.751], [9.09, 5.239, 21.485], [6.366, 1.736, 21.287], [8.764, -0.014, 23.296], [7.412, 3.246, 19.192], [5.894, 6.47, 16.028], [2.371, 8.74, 22.878], [0.82, 5.291, 18.802], [3.515, 3.494, 23.297], [4.556, 2.439, 14.399], [2.431, 8.449, 18.245], [8.764, 3.484, 23.295], [4.954, 3.495, 21.771], [8.769, 6.988, 23.302], [7.616, 1.735, 22.872], [3.523, 3.565, 17.988], [7.601, 9.068, 13.084], [4.854, 5.36, 17.262], [2.369, 1.742, 22.873], [0.715, 8.748, 19.111], [1.073, 3.492, 23.247], [9.091, 8.736, 21.484], [1.278, 4.836, 15.645], [5.179, 5.709, 14.332], [10.208, 6.988, 21.776], [10.204, 3.487, 21.772], [1.12, 8.731, 21.294], [7.619, 5.237, 22.874], [10.071, 1.472, 17.368], [6.501, 8.569, 19.21], [3.52, 6.994, 23.304], [0.671, 1.957, 18.912], [5.797, 8.516, 14.936], [7.456, 6.784, 19.261], [7.085, 0.982, 17.127], [6.367, 8.734, 21.29], [6.327, 6.988, 23.247], [3.848, 6.985, 18.148], [2.805, 5.363, 18.916], [6.323, 3.491, 23.245], [2.368, 5.243, 22.877], [5.44, -0.055, 19.583], [1.116, 1.736, 21.289], [4.745, 3.265, 19.597], [6.248, 2.134, 15.733], [6.367, 5.238, 21.289], [4.836, 7.258, 19.741], [1.117, 5.236, 21.291], [10.282, 3.694, 19.677], [8.155, 9.616, 18.897], [3.515, -0.006, 23.296], [9.088, 1.735, 21.481], [1.945, 9.749, 12.9], [1.077, 6.987, 23.252], [1.073, -0.008, 23.246], [0.14, 0.08, 19.622], [8.11, 5.008, 19.536], [1.236, 6.333, 16.93], [10.205, -0.014, 21.772], [1.579, 6.868, 13.054], [7.489, 3.592, 15.942], [4.433, 8.725, 15.369], [0.588, 2.096, 12.803], [3.083, 1.84, 11.756], [1.287, 6.485, 14.327], [3.142, 3.807, 15.795], [1.237, 9.06, 12.003], [8.791, 3.324, 12.386], [5.664, 7.967, 17.464], [1.566, 8.516, 15.717], [3.955, 6.676, 12.156], [4.088, 0.208, 12.79], [3.823, 7.592, 15.874], [0.812, 7.786, 12.408], [2.558, 1.912, 18.555], [2.494, 3.601, 13.628], [5.674, 5.433, 13.119], [4.951, 5.746, 11.993], [3.485, 3.256, 14.59]]}, "run_times": ["melt and quench of 2 cells with the learned potential PET-MAD, 64 runs (164 atoms): 2,804 to 8,060 s each on 4 vCPUs (AMD EPYC, Intel Xeon).", "r²SCAN relaxation, 128 runs (164 atoms): 140 to 1,223 s each on 16 vCPUs (AMD EPYC, Intel Xeon).", "HSE06 single point, 4 runs (164 atoms): 433 to 554 s each on 16 vCPUs (AMD EPYC)."]}